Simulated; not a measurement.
{"formula": "SrYSi2", "space_group": "Amm2", "property": "plasma frequency and Fermi velocity", "method": {"name": "r²SCAN", "program": "The DFT code and BoltzTraP2 26.3.1", "known_error": "In our tests on 28 metals, its plasma frequencies missed the measured ones by 13% in the median and were mostly too high, most of all in the magnets Fe and FeSn, at 1.7 and 2.6 times the measured."}, "notes": ["BoltzTraP2 interpolated the bands from 1243 irreducible k-points. The sums over the Fermi surface are at 300 K, without spin–orbit coupling. The plasma frequency is Drude's, unscreened. All electrons are taken to have one mean free path λ, which isn't calculated. Correlations that make electrons heavier are left out.", "These are the figures of the magnetic order that is given, and can change much with that order."], "caution": "The crystal's structure or ground state is in some doubt; see the notes after the results.", "structure": {"cell": {"a": 3.908, "b": 4.477, "c": 11.213}, "sites": [["Sr", "2a", 0, 0, 0], ["Y", "2b", 0.5, 0, 0.2801], ["Si", "2a", 0, 0, 0.7209], ["Si", "2b", 0.5, 0, 0.5868]], "relaxed_in": "r²SCAN", "starting_structure": "a calculated one from the Open Quantum Materials Database"}, "values": {"plasma_frequency_eV": 2.28, "rms_fermi_velocity_1e5_m_per_s": 3.31, "resistivity_times_mean_free_path_1e-16_ohm_m2": 35.6, "lowest_plasma_frequency_eV": 1.04, "highest_plasma_frequency_eV": 3.64, "resistivity_times_mean_free_path_along_best_axis_1e-16_ohm_m2": 14.9, "resistivity_times_mean_free_path_along_worst_axis_1e-16_ohm_m2": 143}, "ground_state": {"method": "r²SCAN", "program": "dft", "energy_above_hull_meV_per_atom": 103, "magnetic_order": "antiferromagnetic"}, "notes_on_the_results": {"notes": ["The plasma frequency is 3.64 eV along a, 1.10 along b and 1.04 along c, with a root mean square of 2.28. On their own k-mesh, these sums have 0.44 states per eV and atom at the Fermi level.", "The resistivity times λ is 14.9 × 10⁻¹⁶ Ω m² along a, 95.9 along c and 143 along b, with a harmonic mean of 35.6.", "The remaining notes are on the crystal's structure and ground state.", "Only some starts reach its moments, and DFT often gives such a metal moments that the real one lacks, so this one's may not be real."]}, "run_times": {"this_property": ["r²SCAN single point with band energies, 7 runs (8 atoms, 1,080 k-points, spin-polarised): from 28 s (bands at 80 k-points) to 61 s (bands at 477 k-points) on 16 vCPUs, summing to 5.3 min.", "BoltzTraP2, band interpolation and Boltzmann transport, 4 runs (8 atoms, 12 bands): from 4 s (80 irreducible k-points) to 9 s (1,243 irreducible k-points) on 4 vCPUs (Intel Xeon), summing to 22 s.", "Together these used 87 vCPU-minutes."]}}